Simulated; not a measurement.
{"formula": "LiInHfCl6", "space_group": "P-31c", "property": "electric field gradients and quadrupole couplings", "method": {"name": "r²SCAN+rVV10", "program": "dft", "known_error": "In our tests on 74 crystals, 83 quadrupole couplings of various elements lay typically 10% from the measured ones, and within 25% four times in five, though small ones can be far off."}, "notes": ["The gradients are for atoms at rest. Vzz is the tensor's principal value of largest size. A coupling is the size of eQVzz/h, for the isotope's tabulated quadrupole moment Q (Stone, IAEA, INDC(NDS)-0833, 2021).", "Spin–orbit coupling is left out, which can move the gradients at and beside In and Hf. In our tests it moved some heavy elements' by next to nothing, and Bi's in Bi₂Se₃ by over half.", "The remaining notes are on the crystal's structure and ground state.", "The gap of a halide in r²SCAN+rVV10 is typically 25 to 35% too narrow, by our tests."], "structure": {"cell": {"a": 6.506, "c": 13.476}, "sites": [["Li", "2c", "1/3", "2/3", 0.25], ["In", "2b", 0, 0, 0], ["Hf", "2d", "2/3", "1/3", 0.25], ["Cl", "12i", 0.0101, 0.378, 0.6443]], "relaxed_in": "r²SCAN+rVV10", "starting_structure": "a calculated one from the Alexandria database"}, "values": {"sites": {"Li": {"Vzz_1e21_V_per_m2": -0.006, "asymmetry": 0.0, "isotope": "7Li", "quadrupole_coupling_size_MHz": 0.0056, "highest_NQR_line_MHz": 0.0028}, "In": {"Vzz_1e21_V_per_m2": -1.5, "asymmetry": 0.0, "isotope": "115In", "quadrupole_coupling_size_MHz": 28.1, "highest_NQR_line_MHz": 4.68}, "Hf": {"Vzz_1e21_V_per_m2": -1.29, "asymmetry": 0.0, "isotope": "177Hf", "quadrupole_coupling_size_MHz": 105, "highest_NQR_line_MHz": 22.5}, "Cl": {"Vzz_1e21_V_per_m2": 6.29, "asymmetry": 0.38, "Vzz_axis": "towards a neighbouring Hf", "isotope": "35Cl", "quadrupole_coupling_size_MHz": 12.4, "highest_NQR_line_MHz": 6.36}}}, "ground_state": {"method": "r²SCAN+rVV10", "program": "dft", "energy_above_hull_meV_per_atom": 30, "magnetic_order": "none"}, "notes_on_the_results": {"notes": ["By Löwdin's projections, Cl's p orbital along the axis of Vzz holds 1.73 electrons, and the two across it 1.86 each on average. These counts move charge from anions to cations, so they compare only between sites with like neighbours, and to about 0.03 electron. In our tests an imbalance of under 0.2 electron followed the gradient poorly."]}, "run_times": {"this_property": ["r²SCAN+rVV10 single point with electric field gradients (18 atoms, 108 k-points): 11 s on 16 vCPUs (Intel Xeon).", "r²SCAN+rVV10 single point (18 atoms, 108 k-points): 20 s on 16 vCPUs (Intel Xeon).", "Together these used 8.3 vCPU-minutes."]}}